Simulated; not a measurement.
{"formula": "CuTi2Te4", "space_group": "Fd-3m", "property": "relaxed structure and formation energy", "method": {"name": "r²SCAN+rVV10", "program": "dft", "known_error": "On compounds with a large volume per atom in our tests, it missed measured formation enthalpies by 0.06 eV per atom and volumes by 1.7% on average. Its competing phases and elements may have used any of our builds. Put on one zero, their energies agreed within 0.13 meV per atom in nine of ten, but about one magnetic run in fifty ended in another state."}, "notes": ["A learned potential took the relaxation's first steps, and DFT finished it. No distortion of lower symmetry was looked for, except any that an order of spins or orbitals brings, so the crystal may be unstable against one.", "The values with spin–orbit coupling rest on a further run, with no atom moved and the spins started along c. All the others leave it out.", "The hull is built from a list of measured and predicted phases of these elements, in the same method. Most of those were relaxed by a learned potential and then loosely by DFT, which in a few left the potential's cell as it was.", "In our tests the cohesive energies of 22 transition metals missed by 0.4 eV per atom on average, and a compound carries its elements' errors in proportion.", "The states at the Fermi level are averaged over about 0.1 eV.", "The formation energy is relative to fcc Cu, ω-Ti (lower in r²SCAN+rVV10 than its usual form) and trigonal Te.", "Our list of phases has no other structure of this formula, so none was compared.", "r²SCAN+rVV10 can give a metal moments that are too large, or that the real one lacks, and can choose the wrong order."], "structure": {"origin_choice": 2, "cell": {"a": 11.306}, "sites": [["Cu", "8a", 0.125, 0.125, 0.125], ["Ti", "16d", 0.5, 0.5, 0.5], ["Te", "32e", 0.2532, 0.2532, 0.2532]], "relaxed_in": "r²SCAN+rVV10", "before_relaxation": {"source": "a guess, made by putting other elements into another crystal's structure, and relaxing or resizing it with learned potentials", "space_group": "Fd-3m", "origin_choice": 2, "cell": {"a": 11.386}, "sites": [["Cu", "8a", 0.125, 0.125, 0.125], ["Ti", "16d", 0.5, 0.5, 0.5], ["Te", "32e", 0.2536, 0.2536, 0.2536]]}}, "values": {"formation_energy_eV_per_atom": -0.67, "energy_above_hull_meV_per_atom": 41, "cohesive_energy_eV_per_atom": 4.1, "band_gap_eV": 0.0, "states_at_fermi_level_per_eV_per_atom": 0.5, "unenhanced_sommerfeld_coefficient_mJ_per_K2_per_mol_of_atoms": 1.17, "density_g_per_cm3": 6.16, "volume_Å3_per_atom": 25.81, "magnetic_order": "ferromagnetic", "kind_of_order_is_decided_in_this_method": true, "net_moment_μB_per_formula_unit": 1.05, "formation_energy_with_spin_orbit_eV_per_atom": -0.664, "band_gap_with_spin_orbit_eV": 0.0, "states_at_fermi_level_with_spin_orbit_per_eV_per_atom": 0.52, "dimensions_of_bonding": 3, "is_polar": false, "nearest_neighbours_Å": {"Cu–Te": 2.51, "Ti–Te": 2.79}, "neighbours": {"Cu": "4 Te at 2.51 Å [CuTe₄ tetrahedron]", "Ti": "6 Te at 2.79 Å [TiTe₆ octahedron]", "Te": "1 Cu at 2.51 Å and 3 Ti at 2.79 Å"}, "shortest_distances_of_other_pairs_Å": {"Ti–Ti": 4.0}, "lowest_mixture_of_other_formulas": [{"formula": "TiTe2", "space_group": "P-3m1", "share_of_atoms": 0.857, "formation_energy_eV_per_atom": -0.83, "structure_is_from": "the Materials Project"}, {"formula": "Cu", "share_of_atoms": 0.143}], "energy_above_that_mixture_meV_per_atom": 41}, "notes_on_the_results": {"notes": ["Through its 4 Te, Cu shares corners with 12 Ti. Through its 6 Te, Ti shares edges with 6 Ti, and corners with 6 Cu.", "The relaxed crystal is itself among the listed phases, one built by analogy with a form of CuTi₂S₄."]}, "run_times": {"relaxation_and_ground_state": ["The learned potential PET-MAD, first guess at the structure, which DFT may not use (14 atoms): 11 s on 4 vCPUs (AMD EPYC).", "r²SCAN+rVV10 single point, 4 runs (14 atoms): from 15 s (5×5×5 k-mesh, light settings) to 24 s (5×5×5 k-mesh, spin-polarised, light settings) on 4 vCPUs (Intel Xeon), summing to 79 s.", "r²SCAN+rVV10 single point, 7 runs (spin-polarised): from 12 s (14 atoms, 8×8×8 k-mesh) to 75 s (28 atoms, 64 k-points, light settings) on 16 vCPUs, summing to 4.6 min.", "r²SCAN+rVV10 relaxation (14 atoms, 5×5×5 k-mesh, spin-polarised, 4 steps): 9 s on 16 vCPUs (AMD EPYC).", "r²SCAN+rVV10 single point with band energies (14 atoms, 8×8×8 k-mesh, bands at 47 k-points, spin-polarised): 16 s on 16 vCPUs (AMD EPYC).", "r²SCAN+rVV10 single point with density of states (14 atoms, 4×4×4 k-mesh, 8×8×8 k-mesh for the density of states, spin-polarised): 15 s on 16 vCPUs (Intel Xeon).", "r²SCAN+rVV10+SOC single point with density of states (14 atoms, 4×4×4 k-mesh, 8×8×8 k-mesh for the density of states): 47 s on 16 vCPUs (AMD EPYC).", "Together these used 1.7 vCPU-hours."]}}